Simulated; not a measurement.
{"formula": "La2FePt3Ge4", "space_group": "P-4m2", "property": "relaxed structure and formation energy", "method": {"name": "r²SCAN", "program": "dft", "known_error": "On magnetic metals in our tests, it missed measured formation enthalpies by 0.08 eV per atom and volumes by 2% on average. Its competing phases and elements may have used any of our builds. Put on one zero, their energies agreed within 0.13 meV per atom in nine of ten, but about one magnetic run in fifty ended in another state."}, "notes": ["A learned potential took the relaxation's first steps, and DFT finished it. No distortion of lower symmetry was looked for, except any that an order of spins or orbitals brings, so the crystal may be unstable against one.", "The values with spin–orbit coupling rest on a further run, with no atom moved and the spins started along c. All the others leave it out.", "The hull is built from a list of measured and predicted phases of these elements, in the same method. Most of those were relaxed by a learned potential and then loosely by DFT, which in a few left the potential's cell as it was.", "In our tests the cohesive energies of 22 transition metals missed by 0.4 eV per atom on average, and a compound carries its elements' errors in proportion.", "The states at the Fermi level are averaged over about 0.1 eV.", "A label such as Pt1 counts that element's sites, in the structure's order.", "Our list of phases has no other structure of this formula, so none was compared.", "r²SCAN puts the magnetic metals Cr, Fe and Co too low in energy beside many of their compounds, so one that has been made can seem unstable, most of all where that element is among its competing phases. In our tests, the formation energies of CoSb, Co₂P, Zr₂Co, HfCo₂, FeGe, FeSi and Cr₃Si lay about 0.1 to 0.2 eV per atom above measured ones, but those of Pt's alloys with Cr or Fe (CrPt₃, FePt, FePt₃ and Fe₃Pt) lay about as far below.", "r²SCAN can give a metal moments that are too large, or that the real one lacks, and can choose the wrong order."], "structure": {"cell": {"a": 4.346, "c": 10.192}, "sites": [["La", "2g", 0, 0.5, 0.2519], ["Fe", "1a", 0, 0, 0], ["Pt", "1b", 0.5, 0.5, 0], ["Pt", "2g", 0, 0.5, 0.6241], ["Ge", "1c", 0.5, 0.5, 0.5], ["Ge", "1d", 0, 0, 0.5], ["Ge", "2g", 0, 0.5, 0.8724]], "relaxed_in": "r²SCAN", "before_relaxation": {"source": "a calculated one from the Alexandria database", "space_group": "P-4m2", "cell": {"a": 4.352, "c": 10.265}, "sites": [["La", "2g", 0, 0.5, 0.2498], ["Fe", "1a", 0, 0, 0], ["Pt", "1b", 0.5, 0.5, 0], ["Pt", "2g", 0, 0.5, 0.6287], ["Ge", "1c", 0.5, 0.5, 0.5], ["Ge", "1d", 0, 0, 0.5], ["Ge", "2g", 0, 0.5, 0.875]]}}, "values": {"formation_energy_eV_per_atom": -0.9, "energy_above_hull_meV_per_atom": 28, "cohesive_energy_eV_per_atom": 5.41, "band_gap_eV": 0.0, "states_at_fermi_level_per_eV_per_atom": 0.44, "unenhanced_sommerfeld_coefficient_mJ_per_K2_per_mol_of_atoms": 1.03, "density_g_per_cm3": 10.43, "volume_Å3_per_atom": 19.25, "magnetic_order": "antiferromagnetic", "kind_of_order_is_decided_in_this_method": true, "net_moment_μB_per_formula_unit": 0.0, "formation_energy_with_spin_orbit_eV_per_atom": -0.891, "band_gap_with_spin_orbit_eV": 0.0, "states_at_fermi_level_with_spin_orbit_per_eV_per_atom": 0.44, "dimensions_of_bonding": 3, "is_polar": false, "nearest_neighbours_Å": {"Pt–Ge": 2.51, "Fe–Ge": 2.53, "La–Pt": 3.32}, "neighbours": {"La": "6 Pt (4 at 3.32 and 2 at 3.36 Å), 8 Ge (4 at 3.32 and 4 at 3.33 Å) and 2 Fe at 3.36 Å [1 more Ge at 3.87 Å]", "Fe": "4 Ge at 2.53 Å, 4 Pt at 3.07 Å and 4 La at 3.36 Å", "Pt1": "4 Ge at 2.53 Å, 4 Fe at 3.07 Å and 4 La at 3.36 Å", "Pt2": "5 Ge (4 at 2.51 and 1 at 2.53 Å) and 4 La at 3.32 Å", "Ge1 and Ge2": "4 Pt at 2.51 Å, 4 Ge at 3.07 Å and 4 La at 3.33 Å", "Ge3": "3 Pt at 2.53 Å, 2 Fe at 2.53 Å and 4 La at 3.32 Å [1 more La at 3.87 Å]"}, "shortest_distances_of_other_pairs_Å": {"Pt–Pt": 3.98}, "lowest_mixture_of_other_formulas": [{"formula": "LaPt2Ge2", "space_group": "P2_1/c", "share_of_atoms": 0.5, "formation_energy_eV_per_atom": -1.045, "structure_is_from": "the Materials Project"}, {"formula": "LaPtGe2", "space_group": "Cmcm", "share_of_atoms": 0.356, "formation_energy_eV_per_atom": -1.011, "structure_is_by_analogy": true}, {"formula": "Fe9Ge", "space_group": "C2/m", "share_of_atoms": 0.111, "formation_energy_eV_per_atom": -0.05, "structure_is_by_analogy": true}, {"formula": "LaPtGe", "space_group": "I4_1md", "share_of_atoms": 0.033, "formation_energy_eV_per_atom": -1.206, "structure_is_from": "the Materials Project"}], "energy_above_that_mixture_meV_per_atom": 28}, "notes_on_the_results": {"notes": ["The formation energy is relative to double hcp La, ferromagnetic bcc Fe, fcc Pt and diamond Ge."]}, "run_times": {"relaxation_and_ground_state": ["The learned potential PET-OMat, first guess at the structure, which DFT may not use (10 atoms): 8 s on 4 vCPUs (Intel Xeon).", "r²SCAN single point (10 atoms, 64 k-points, spin-polarised): 40 s on 4 vCPUs (AMD EPYC).", "r²SCAN relaxation, 2 runs (spin-polarised): 19 s (10 atoms, 196 k-points, 5 steps) and 41 s (20 atoms, 100 k-points, 4 steps) on 16 vCPUs (AMD EPYC).", "r²SCAN single point, 3 runs (10 atoms, light settings): from 18 s (256 k-points) to 39 s (256 k-points, spin-polarised) on 4 vCPUs (AMD EPYC), summing to 95 s.", "r²SCAN single point, 8 runs (spin-polarised): from 19 s (10 atoms, 486 k-points) to 54 s (40 atoms, 81 k-points, light settings) on 16 vCPUs (AMD EPYC), summing to 4.2 min.", "r²SCAN single point with band energies (20 atoms, 256 k-points, bands at 72 k-points, spin-polarised): 1.7 min on 16 vCPUs (AMD EPYC).", "r²SCAN single point with density of states (20 atoms, 75 k-points, 600-point k-mesh for the density of states, spin-polarised): 36 s on 16 vCPUs (AMD EPYC).", "r²SCAN+SOC single point with density of states (20 atoms, 75 k-points, 600-point k-mesh for the density of states): 2.0 min on 16 vCPUs (AMD EPYC).", "Together these used 2.7 vCPU-hours."]}}